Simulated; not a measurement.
{"formula": "Rb2CaThS4", "space_group": "P2/m", "property": "band gap", "method": {"name": "HSE06, without phonons or spin–orbit coupling, but for the values that name the coupling", "program": "dft", "known_error": "In our tests on 150 semiconductors to which it gave 1 to 4 eV, HSE06 missed the measured gap by 0.3 eV on average, and was up to about 1 eV too narrow in ionic ones."}, "notes": ["The change that spin–orbit coupling makes to the gap is from HSE06 made self-consistent with it.", "Coordinates of k are in the reciprocal axes of the conventional cell."], "values": {"band_gap_eV": 3.18, "gap_type": "indirect", "valence_top_at": "zone-boundary point k = (0.5, 0, −0.5)", "conduction_bottom_at": "Γ", "least_direct_gap_eV": 3.27, "least_direct_gap_at": "Γ", "band_gap_with_spin_orbit_eV": 3.18, "least_direct_gap_with_spin_orbit_eV": 3.25}, "structure": {"cell": {"a": 7.175, "b": 4.212, "c": 7.979, "beta": 107.66}, "sites": [["Rb", "1a", 0, 0, 0], ["Rb", "1e", 0.5, 0.5, 0], ["Ca", "1f", 0, 0.5, 0.5], ["Th", "1g", 0.5, 0, 0.5], ["S", "2m", 0.2423, 0, 0.6959], ["S", "2n", 0.2742, 0.5, 0.3016]], "relaxed_in": "r²SCAN+rVV10", "starting_structure": "a calculated one from the Alexandria database"}, "ground_state": {"method": "r²SCAN+rVV10", "program": "dft", "energy_above_hull_meV_per_atom": 6, "band_gap_eV": 2.65, "band_gap_with_spin_orbit_eV": 2.65, "magnetic_order": "none"}, "run_times": {"this_property": ["HSE06 single point with band energies (8 atoms, 48 k-points, bands at 4 k-points): 17 s on 16 vCPUs (Intel Xeon).", "HSE06 single point (8 atoms, 16 k-points): 7 s on 16 vCPUs (Intel Xeon).", "HSE06+SOC single point (8 atoms, 16 k-points): 60 s on 16 vCPUs (Intel Xeon).", "Together these used 22 vCPU-minutes."]}}